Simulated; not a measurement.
{"formula": "Tl3Pu3HfS8", "space_group": "R-3m", "property": "band gap", "method": {"name": "HSE06, without phonons or spin–orbit coupling", "program": "dft", "known_error": "We have no test on such magnets, and in our tests on four magnetic dioxides of actinides HSE06 missed the measured gap by 0.3 eV on average."}, "notes": ["Whether the gap is direct is judged in the zone of the magnetic cell, which is twice as large as the crystal's primitive cell and folds its bands.", "Spin–orbit coupling, which is left out, splits a partly filled f shell, and may change this gap markedly.", "The remaining notes are on the crystal's structure and ground state.", "A partly filled 5f shell has several states in r²SCAN, and a calculation can end in one that is up to 0.1 eV per atom above the lowest, with another gap and another ranking of the magnetic orders.", "r²SCAN puts the filled 5f levels of plutonium too high and the empty ones too low, so the real gap may be much wider than r²SCAN's.", "r²SCAN+rVV10 can choose the wrong magnetic order, or give one to a crystal that really has none."], "caution": "The crystal's structure or ground state is in some doubt; see the notes after the results.", "structure": {"cell": {"a": 8.015, "c": 22.291}, "sites": [["Tl", "9d", 0.5, 0, 0.5], ["Pu", "9e", 0.5, 0, 0], ["Hf", "3a", 0, 0, 0], ["S", "6c", 0, 0, 0.2657], ["S", "18h", 0.1541, 0.8459, 0.0642]], "relaxed_in": "r²SCAN+rVV10", "starting_structure": "a calculated one from the Alexandria database"}, "values": {"band_gap_eV": 2.05, "gap_type": "direct", "least_direct_gap_eV": 2.05, "band_gap_with_spin_orbit_eV": null}, "ground_state": {"method": "r²SCAN+rVV10", "program": "dft", "energy_above_hull_meV_per_atom": 27, "band_gap_eV": 0.72, "band_gap_with_spin_orbit_eV": 0.61, "magnetic_order": "antiferromagnetic", "kind_of_order_is_decided_in_this_method": false}, "notes_on_the_results": {"notes": ["HSE06 with spin–orbit coupling isn't set up here for magnets. The change that the coupling makes in r²SCAN+rVV10 would leave a gap of 1.94 eV, but what it does to this partly filled shell there needn't hold in HSE06.", "The remaining notes are on the crystal's structure and ground state.", "The ground state's moments on plutonium are the spins alone, without the orbital moments that spin–orbit coupling brings. The real moments on plutonium, and their order, may be quite different, or they may vanish.", "The magnetic order is undecided, since the lowest states are too close to rank with confidence.", "The ground state's band edges weren't searched for again with spin–orbit coupling, so its gap with that may be too wide."]}, "run_times": {"this_property": ["HSE06 single point with band energies, 2 runs (30 atoms, 16 k-points, bands at 5 k-points, spin-polarised): 8.8 to 23 min each on 32 vCPUs.", "PBEsol+U single point, 2 runs (30 atoms, 4 k-points, spin-polarised): 27 to 60 s each on 4 vCPUs (Intel Xeon).", "PBEsol+U search for the lowest filling of the orbitals (30 atoms, 4 k-points, spin-polarised, light settings): 4.8 min on 4 vCPUs (Intel Xeon).", "Together these used 17 vCPU-hours."]}}